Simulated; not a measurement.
{"formula": "Fe2NbGa", "space_group": "P4/mmm", "property": "Bader charges", "method": {"name": "r²SCAN, with Bader's analysis of the density", "program": "our DFT code", "known_error": "In our tests on over 100 crystals, our DFT code's and VASP's mean charges of an element differed by 0.01 e in the median, and by about 0.3 e at most, in perchlorates, where our DFT code's match a calculation with all the electrons."}, "notes": ["A Bader charge is not an oxidation state: in a salt it's usually smaller, and in an alloy it also counts how the atoms share the space.", "Our own script averages the atoms' charges, and gives any maximum of the density on a bond between two like atoms of a non-metal or metalloid to those atoms.", "Electrons between the atoms, as in an electride, count as an atom's unless the density has a maximum there.", "The remaining notes are on the crystal's structure and ground state.", "r²SCAN puts the magnetic metals Cr, Fe and Co too low in energy beside many of their compounds, so one that has been made can seem unstable, most of all where that element is among its competing phases.", "r²SCAN can give a metal moments that are too large, or that the real one lacks, and can choose the wrong order."], "caution": "The crystal's structure or ground state is in some doubt; see the notes after the results.", "structure": {"cell": {"a": 4.15, "c": 3.168}, "sites": [["Fe", "2e", 0, 0.5, 0.5], ["Nb", "1a", 0, 0, 0], ["Ga", "1c", 0.5, 0.5, 0]], "relaxed_in": "r²SCAN", "starting_structure": "a calculated one from the Open Quantum Materials Database"}, "values": {"mean_charges_e": {"Fe": -0.27, "Nb": 0.8, "Ga": -0.26}, "mean_basin_volumes_Å3": {"Fe": 13.0, "Nb": 14.1, "Ga": 14.4}}, "ground_state": {"method": "r²SCAN", "program": "our DFT code", "energy_above_hull_meV_per_atom": 131, "magnetic_order": "antiferromagnetic"}, "notes_on_the_results": {"notes": ["The remaining notes are on the crystal's structure and ground state.", "Another structure of this formula, one from the Materials Project in space group Fm-3m, lies 40 meV per atom below the crystal."]}, "run_times": {"this_property": ["Our DFT code, r²SCAN single point with Bader charges (8 atoms, 810 k-points, spin-polarised): 78 s on 4 vCPUs (Intel Xeon)."]}}